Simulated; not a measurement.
{"defect": "interstitial H", "place": "4.5 Å from the electrode's outer plane at interface 1, in the monoclinic ZrO₂", "stack": "monoclinic ZrO₂(010) between TiN(001) electrodes with 5.5 more O per nm²", "series": ["Interstitial H, in a stack of monoclinic ZrO₂(010) between TiN(001) electrodes with 5.5 more O per nm², by its depth"], "model": "The clean cell has 300 atoms and an area of 108 Å², with sides of 10.7 and 10.8 Å. It repeats the electrode and the oxide with no vacuum, so it's a shorted capacitor with two interfaces, whose outer planes of metal are 22.0 Å apart. The electrode is 5 atomic planes of rock-salt TiN(001). It's strained by +3.3% and −2.3% in the plane, to fit the oxide, which has r²SCAN's lattice. The oxide has 6 O atoms beyond its formula for each interface. From interface 1 to 2, its planes of 8 cations have 14, 16, 16, 16, 16, 16, 16 and 14 O atoms before, between and after them. The learned potential PET-MAD annealed its faces from 2200 K, with springs that kept the electrode whole and the layers from mixing. r²SCAN took the lowest of 3 such stacks, tried 14 local disturbances on it (none of the last round lowered it by over 0.06 eV), and relaxed its atoms and period. It is one model, and a real interface has many structures.", "method": "Plane-wave PAW DFT, with waves that fade out about a cutoff of 510 eV and end at 561, a shifted 2×2×1 k-mesh and 0.2 eV of Gaussian smearing, extrapolated to none. The meta-GGA r²SCAN and the screened hybrid HSE06 each relaxed all the atoms, and the meta-GGA LAK is a single point on r²SCAN's structures. Each functional's last run had a search for lower electronic states, and a free spin unless a note says otherwise. A hybrid gives the oxide the widest gap of these, and is the least suited to the metal. The learned potential PET-MAD relaxed 26 starts at this site. r²SCAN relaxed 3 of the resulting forms, and then the lowest with its ions moved as for a higher and a lower charge. HSE06 began from r²SCAN's lowest, from any near rival of another charge, and with those moves if a level lay near the Fermi level. Before r²SCAN's lowest form was chosen, another learned potential relaxed 64 distortions of the best so far, and r²SCAN relaxed 3 of the new forms that it gave. The lattice is the clean stack's. Every formation energy includes r²SCAN's step to a 4×4×1 mesh, which is +0.06 eV. The oxide's band edges are its bulk's in the same functional, lined up by the potential at its inner atoms. The cell is neutral, so any charge on the defect comes from the electrodes, whose Fermi level sets it. Every value is for this cell's 9.2 × 10¹³ defects per cm², with no correction to a lone defect. Inside the oxide that density favours smaller charges, lowers a positive defect's levels and raises a negative one's. No value has vibrations or temperature.", "known_errors": "Against 10 measured barriers for electrons, in stacks with stoichiometric interfaces, HSE06 was 1.34 eV off on average (42% of their size), mostly too low. That failed our check, as it did no better between like cases than predicting no change. Against 8 measured barriers for electrons, in stacks with oxidised interfaces, HSE06 was 0.80 eV off on average (25% of their size), mostly too low. That failed our check, as it did no better between like cases than predicting no change. A defect's shift of the barrier had the measured sign in 9 of 9 cases in HSE06, as a median over sites, though 7 of those medians were under 0.1 eV. No formation energy or size of a shift was checked. Where this model's barriers differ from a real gate's, a defect inside the oxide can take another charge there, and its energy differs by about its charge times that. In r²SCAN, doubling the cell's area (at one k-point) lowered the formation energies of charged defects inside the oxide by 0.07 to 0.21 eV in HfO₂ (four cases, averaging 3.5% of their mean size) and by 0.4 to 0.5 eV in SiO₂ (three, 23%). It moved two in amorphous Al₂O₃ by −0.1 and +0.7 eV, the second of which had rebuilt the small cell's glass, and two at an interface by up to 0.06 eV. A harder search, from other random starts, agreed within 0.02 eV in 22 of 23 sampled cases, and lowered one O vacancy in a glass by 1.4 eV (23%). Both used only PET-MAD. Further starts from another learned potential lowered 5 of 50 cases by over 0.1 eV, by a median of 0.4 eV (19%) and up to 4.8, and the method says whether this case had those. No search annealed, so a lower form can still be missed, above all in a glass.", "notes": ["Only places within 3 to 4 Å of one void were tried."], "conventions": "A formation energy exchanges atoms with H₂ molecules. Edges and peaks count from the Fermi level, and the near atoms' places from the defect, with z rising through the oxide from interface 1 to 2. The barrier runs from the Fermi level to the oxide's conduction edge, and HSE06's is for its own relaxed stack. The bands' shift fades towards a far electrode because the two are shorted. The barrier's shift follows that of the bands back to the nearer interface, and a positive one raises the electrode's effective work function. A peak is one in the density of Kohn–Sham states on the oxide's atoms near the defect, between −5 and +2.8 eV, and isn't a charge transition level. An orbital of both spins that lay wholly on those atoms would count as two states.", "formation_energy_eV": {"HSE06": 0.39, "LAK": 0.49, "r²SCAN": 0.39}, "other_charge_states_found_eV_higher": {"HSE06": {"+1": 0.18}, "LAK": {"+1": 0.5}, "r²SCAN": {"+1": 0.45}}, "electron_barrier_of_the_clean_interface_eV": {"HSE06": 1.65, "LAK": 1.42, "r²SCAN": 1.39}, "shift_of_that_barrier_eV": {"HSE06": -0.22}, "agreement_of_the_functionals": {"formation_energy": "the same sign in all, with a spread of 0.10 eV, or 24% of its mean size"}, "relaxed_structure": {"HSE06": {"bonds_angstrom": {"H301": {"O140": 0.98}}, "largest_move_of_a_host_atom_angstrom": {"within 5 Å": 0.19, "beyond": 0.08}, "near_atoms_angstrom": {"H301": [0.0, 0.0, 0.0], "O140": [-0.3, 0.92, -0.18], "O148": [0.8, -1.55, 0.04], "O144": [-1.94, -1.38, -0.13], "Zr132": [-1.69, 0.26, -1.84], "O152": [2.41, 0.94, 0.04], "O128": [0.33, 0.5, -2.54], "Zr160": [2.09, -0.61, 1.5], "Zr136": [1.22, 2.09, -1.29], "O163": [-1.59, 0.58, 2.21], "Zr155": [-1.49, 2.3, 1.06], "O151": [-2.88, 1.06, -0.04], "Zr154": [-0.71, -2.83, 0.96], "O176": [1.1, 0.56, 2.84], "O166": [0.59, -1.93, 2.54], "O146": [-0.03, 3.46, -0.06], "Zr159": [-3.23, -0.53, 1.46]}}, "r²SCAN": {"bonds_angstrom": {"H301": {"O140": 0.99}}, "largest_move_of_a_host_atom_angstrom": {"within 5 Å": 0.19, "beyond": 0.08}}}, "other_minima_without_the_electronic_search": {"HSE06": [{"eV_higher": 0.14, "bonded_to": "one O"}, {"eV_higher": 0.18, "bonded_to": "one O and one Zr"}], "r²SCAN": [{"eV_higher": 0.11, "bonded_to": "one O"}, {"eV_higher": 0.45, "bonded_to": "one O and one Zr"}, {"eV_higher": 0.49, "bonded_to": "one O"}, {"eV_higher": 1.41, "bonded_to": "three Zr"}]}, "electrons": {"HSE06": {"oxide_edges_nearest_the_defect_in_the_clean_stack_eV": {"valence": -3.55, "conduction": 1.66}, "those_edges_as_the_layer_of_defects_shifts_them_eV": {"valence": -3.7, "conduction": 1.51}, "peaks_that_it_adds_in_that_gap": "none found", "bader_electrons_gained_by_the_electrode": 0.39, "bader_charges": {"H301": 0.63, "O140": -1.35}, "their_changes_from_the_clean_stack": {"O140": -0.03}, "spin_on_the_near_atoms_muB": 0.0, "shift_of_the_oxide's_bands_eV_by_distance_from_that_interface": {"5 Å": -0.14, "9 Å": -0.13, "12 Å": -0.09, "15 Å": -0.06, "18 Å": -0.02}}, "LAK": {"oxide_edges_nearest_the_defect_in_the_clean_stack_eV": {"valence": -2.85, "conduction": 1.44}, "those_edges_as_the_layer_of_defects_shifts_them_eV": {"valence": -3.01, "conduction": 1.27}, "peaks_that_it_adds_in_that_gap": "none found", "bader_electrons_gained_by_the_electrode": 0.38, "bader_charges": {"H301": 0.62, "O140": -1.35}, "their_changes_from_the_clean_stack": {"O140": -0.03}, "spin_on_the_near_atoms_muB": 0.0, "shift_of_the_oxide's_bands_eV_by_distance_from_that_interface": {"5 Å": -0.17, "9 Å": -0.16, "12 Å": -0.13, "15 Å": -0.09, "18 Å": -0.04}}, "r²SCAN": {"oxide_edges_nearest_the_defect_in_the_clean_stack_eV": {"valence": -2.74, "conduction": 1.41}, "those_edges_as_the_layer_of_defects_shifts_them_eV": {"valence": -2.91, "conduction": 1.24}, "peaks_that_it_adds_in_that_gap": "none found", "bader_electrons_gained_by_the_electrode": 0.37, "bader_charges": {"H301": 0.62, "O140": -1.33}, "their_changes_from_the_clean_stack": {"O140": -0.04}, "spin_on_the_near_atoms_muB": 0.0, "shift_of_the_oxide's_bands_eV_by_distance_from_that_interface": {"5 Å": -0.17, "9 Å": -0.16, "12 Å": -0.13, "15 Å": -0.09, "18 Å": -0.04}}}, "run_times": ["search of the defect's forms with the learned potential PET-MAD (301 atoms): 359 s on 16 vCPUs (AMD EPYC).", "relaxation with r²SCAN (300 atoms): 106 s on 16 vCPUs (AMD EPYC).", "single point with r²SCAN, 2 runs (300 atoms): 220 to 576 s each on 32 vCPUs (AMD EPYC).", "relaxation with r²SCAN, 5 runs (301 atoms): 561 to 1,093 s each on 32 vCPUs (AMD EPYC 9755).", "relaxations with a learned potential, and not DFT (301 atoms): 17 s on one shared H100.", "relaxation with r²SCAN, 3 runs (301 atoms): 24 to 40 s each on one H100.", "single point with r²SCAN, 4 runs (301 atoms): 20 to 56 s each on one H100.", "single point with HSE06 (300 atoms): 459 s on one H200.", "relaxation with HSE06 (300 atoms): 44 s on one H200.", "single point with HSE06, 4 runs (300 to 301 atoms): 235 to 288 s each on one H100.", "relaxation with HSE06, 3 runs (301 atoms): 64 to 87 s each on one H100.", "single point with LAK (300 atoms): 577 s on 32 vCPUs (AMD EPYC).", "single point with LAK, 3 runs (301 atoms): 51 to 56 s each on one H100."]}